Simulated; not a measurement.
{"formula": "K2AgBi", "space_group": "Cmcm", "property": "phonon spectrum", "method": {"name": "harmonic phonons by finite displacements in r²SCAN+rVV10", "program": "The DFT code for the forces and phonopy 4.13 for the interpolation, with our own scripts for the force constants and sums", "known_error": "In our tests of r²SCAN on insulators without moments, the highest optical frequency at Γ, without any longitudinal shift, was typically 1.3% from the measured one (91 crystals) and the entropy at 298 K 1.2% (62), with nine in ten within about 6 and 4%, but one soft polar mode was 30% too low."}, "notes": ["The force constants are from frozen waves at 6 distinct wavevectors, on a superlattice that is at least 12 Å across.", "The LO–TO splitting is from Born charges and ε∞ found by perturbation theory with r²SCAN.", "The optical frequencies at Γ are without the shift of the longitudinal modes.", "The sums over the modes are given whether or not the crystal survives to each temperature, and leave out anharmonicity and thermal expansion.", "An instability between the calculated wavevectors could be missed, as could a weak one to a uniform strain.", "The Debye temperature is that of a Debye spectrum with the same mean frequency, and can lie far from the usual one, which rests on the sound waves.", "A negative frequency is an imaginary one.", "Wavevectors q are in the reciprocal axes of the conventional cell.", "The vibrations are calculated without spin–orbit coupling, which can shift them with such heavy atoms.", "The remaining notes are on the crystal's structure and ground state.", "The gap in r²SCAN+rVV10 is typically 20 to 30% too narrow, by our tests.", "With spin–orbit coupling a gap in r²SCAN+rVV10 is usually too narrow, so it needn't be nearer the real one than the gap without."], "caution": "Some of these results are doubtful; see the notes after them.", "values": {"has_imaginary_modes": false, "highest_frequency_cm-1": 175, "optical_frequencies_at_gamma_cm-1": [48, 48, 54, 54, 56, 69, 72, 73, 79, 85, 92, 94, 95, 101, 115, 115, 120, 131, 138, 148, 171], "highest_longitudinal_frequency_at_gamma_cm-1": 175, "frequencies_at_zone_boundary_cm-1": {"q = (1, 0, 0)": [18, 24, 28, 47, 48, 53, 56, 62, 63, 64, 69, 72, 89, 99, 104, 105, 107, 110, 112, 122, 129, 143, 149, 170], "q = (1/2, 1/2, 1/2)": [31, 31, 42, 42, 48, 48, 56, 56, 68, 68, 78, 78, 84, 84, 95, 95, 102, 102, 123, 123, 139, 139, 161, 161], "q = (1/2, 1/2, 0)": [31, 34, 39, 43, 48, 53, 57, 58, 60, 66, 68, 82, 85, 91, 96, 101, 107, 116, 118, 119, 130, 135, 149, 172], "q = (0, 0, 1/2)": [32, 32, 39, 39, 45, 45, 54, 54, 69, 69, 71, 71, 90, 90, 91, 91, 110, 110, 127, 127, 129, 129, 164, 164], "q = (1, 0, 1/2)": [42, 42, 45, 45, 48, 48, 52, 52, 66, 66, 78, 78, 86, 86, 93, 93, 112, 112, 115, 115, 134, 134, 161, 161]}, "dispersion_cm-1": {"(ζ, 0, 0)": {"ζ = 0": [0, 0, 0, 48, 48, 54, 55, 56, 69, 72, 73, 79, 85, 94, 95, 98, 101, 115, 120, 130, 131, 138, 148, 171], "ζ = 1/4*": [7, 10, 22, 46, 50, 54, 56, 56, 66, 70, 77, 78, 83, 94, 96, 100, 102, 110, 125, 126, 130, 141, 148, 170], "ζ = 1/2*": [15, 19, 39, 39, 49, 54, 56, 59, 66, 66, 74, 79, 82, 95, 101, 103, 104, 105, 119, 128, 128, 143, 149, 170], "ζ = 3/4*": [22, 25, 27, 45, 48, 54, 56, 62, 64, 65, 70, 74, 87, 98, 103, 104, 106, 107, 114, 124, 129, 143, 149, 170], "ζ = 1": [18, 24, 28, 47, 48, 53, 56, 62, 63, 64, 69, 72, 89, 99, 104, 105, 107, 110, 112, 122, 129, 143, 149, 170]}, "(0, ζ, 0)": {"ζ = 0": [0, 0, 0, 48, 49, 54, 54, 56, 69, 72, 79, 85, 92, 92, 94, 95, 101, 115, 115, 120, 131, 138, 148, 175], "ζ = 1/4*": [-7, 18, 26, 47, 48, 54, 56, 56, 66, 67, 79, 83, 87, 90, 91, 105, 107, 110, 118, 123, 128, 136, 149, 174], "ζ = 1/2*": [6, 31, 38, 45, 48, 53, 57, 57, 59, 65, 73, 79, 84, 91, 99, 105, 108, 115, 117, 121, 127, 135, 149, 173], "ζ = 3/4*": [16, 31, 31, 46, 48, 53, 57, 58, 60, 66, 74, 75, 83, 101, 103, 104, 105, 113, 114, 120, 129, 139, 149, 171], "ζ = 1": [18, 24, 28, 47, 48, 53, 56, 62, 63, 64, 69, 72, 89, 99, 104, 105, 107, 110, 112, 122, 129, 143, 149, 170]}, "(0, 0, ζ)": {"ζ = 0": [0, 0, 0, 48, 48, 54, 54, 56, 69, 72, 73, 79, 92, 94, 95, 95, 101, 115, 115, 120, 131, 138, 155, 171], "ζ = 1/8*": [9, 12, 16, 47, 47, 54, 54, 56, 68, 69, 78, 79, 89, 90, 92, 99, 102, 118, 118, 121, 130, 136, 156, 170], "ζ = 1/4*": [17, 24, 30, 43, 45, 53, 54, 55, 66, 69, 76, 83, 85, 86, 89, 96, 107, 120, 122, 123, 127, 133, 158, 169], "ζ = 3/8*": [25, 34, 37, 38, 43, 50, 54, 54, 66, 69, 72, 76, 87, 88, 91, 93, 109, 115, 126, 126, 128, 131, 161, 166], "ζ = 1/2": [32, 32, 39, 39, 45, 45, 54, 54, 69, 69, 71, 71, 90, 90, 91, 91, 110, 110, 127, 127, 129, 129, 164, 164]}}, "density_of_states": {"bin_width_cm-1": 10, "percent_of_modes": [0, 1, 4, 7, 10, 12, 8, 7, 9, 7, 8, 6, 6, 7, 1, 3, 3, 1]}, "mean_frequency_cm-1": 85, "mean_frequency_by_element_cm-1": {"K": 98, "Ag": 77, "Bi": 69}, "debye_temperature_of_the_mean_frequency_K": 164, "widest_gap_cm-1": 0, "zero_point_energy_meV_per_atom": 15.9, "vibrational_free_energy_meV_per_atom": {"50 K": 14, "100 K": 4, "200 K": -31, "298 K": -77, "600 K": -265, "1000 K": -574}, "vibrational_entropy_J_per_K_mol_atoms": {"50 K": 11.5, "100 K": 24.6, "200 K": 40.6, "298 K": 50.3, "600 K": 67.6, "1000 K": 80.3}, "isochoric_heat_capacity_J_per_K_mol_atoms": {"50 K": 15.6, "100 K": 21.7, "200 K": 24.0, "298 K": 24.5, "600 K": 24.8, "1000 K": 24.9}, "isochoric_specific_heat_at_298_K_J_per_g_K": 0.248, "mean_on_site_force_constant_N_per_m": {"K": 24, "Ag": 53, "Bi": 77}, "rms_displacement_along_one_axis_at_298_K_Å": null, "rms_displacement_along_one_axis_at_0_K_Å": null, "rms_displacement_by_axis_at_298_K_Å": null}, "structure": {"cell": {"a": 10.543, "b": 8.387, "c": 6.286}, "sites": [["K", "8g", 0.1732, 0.3486, 0.25], ["Ag", "4a", 0, 0, 0], ["Bi", "4c", 0, 0.7271, 0.25]], "relaxed_in": "r²SCAN+rVV10", "starting_structure": "a measured one from the Crystallography Open Database"}, "ground_state": {"method": "r²SCAN+rVV10", "program": "dft", "energy_above_hull_meV_per_atom": 0, "magnetic_order": "none"}, "notes_on_the_results": {"notes": ["No mode is imaginary at the wavevectors that were calculated. Between them the interpolation dips to 7i cm⁻¹ in a few modes, which is probably its own error. Calculated directly at q = (0, 1/3, 0), where it gave 7i, the lowest mode is 12 cm⁻¹.", "The zone's boundary is listed only where a wave doubles the cell. The softest mode there has 64% of its kinetic energy on Bi and 36% on K, and moves the atoms mostly along a. K moves furthest.", "The spectrum has no gap wider than 6 cm⁻¹.", "The displacements are unsettled and may be far off, and the sums at 50 to 200 K are less sure than the rest, since they rest on the longest waves, which the interpolation makes too soft.", "The dispersion's lines are in the reciprocal axes of the conventional cell, and run from Γ up to the wave that doubles the primitive cell. A point with * is interpolated, which is least sure for the lowest branches, and can make a real mode imaginary. At ζ = 0 the longitudinal modes have their shift for that direction. Here the interpolation may well make the lowest modes too soft.", "The remaining notes are on the crystal's structure and ground state.", "The crystal's relaxation began in space group C222_1 with 8 atoms in the primitive cell, and ended within 0.03 Å of the higher symmetry of space group Cmcm."]}, "run_times": {"this_property": ["r²SCAN+rVV10 single point, 2 runs (8 atoms): 17 s (128 k-points) and 17 s (108 k-points) on 4 vCPUs (AMD EPYC).", "r²SCAN+rVV10 single point, 42 runs: from 11 s (8 atoms, 128 k-points) to 95 s (48 atoms, 18 k-points) on 16 vCPUs, summing to 18 min.", "r²SCAN DFPT permittivity and Born charges with their ground state (8 atoms, 105 k-points, further k-points of its own for the field's response): 48 s on 16 vCPUs (AMD EPYC).", "phonopy, phonon spectrum and thermal properties from given force constants (8 atoms): 2 s on 4 vCPUs (AMD EPYC).", "phonopy, phonon density of states from given force constants (8 atoms): 2 s on 4 vCPUs (AMD EPYC).", "phonopy, phonon dispersion from given force constants (8 atoms): 1 s on 4 vCPUs (AMD EPYC).", "Together these used 5.0 vCPU-hours."]}}